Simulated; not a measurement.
{"material": "amorphous Hf₇₄Ta₁₈Ge₈ oxide", "family": "optical oxide films and glasses", "design": {"base": "Hf", "second": "Ta", "second_percent": 18, "third": "Ge", "third_percent": 8, "fourth": null, "fourth_percent": 0}, "nominal_atomic_percent": {"Ge": 2.59, "Hf": 23.95, "O": 67.64, "Ta": 5.83}, "method": "One cell of this glass, which learned potentials quenched from the melt and DFT then relaxed. One cell's values scatter about the glass's. Springs kept the hot anions from pairing. So fast a quench leaves more disorder than a real glass has, and the composition may really crystallise or unmix. VASP then calculated the cells in r²SCAN+rVV10 at one k-point, without spin. A learned potential proposes how the ions follow a strain or a field, and directions in which it slides are pinned. That can leave one cell's modulus a fifth too high. The moduli are Voigt's averages, an upper bound. Neighbours are counted within 1.32 times the cation's usual distance to its three nearest anions, and their means are over the cations. The mean bond length averages each kind of bond's median. The formation energy is from the elements' crystals and molecules, with no correction. The electrons' responses are plain r²SCAN's. The spectrum is of independent electrons on a finer mesh, with the empty bands raised by HSE06's shift. Tauc's line is fitted where α is 30,000 to 200,000 per cm, and no gap is given where it ends well below the cells' lowest transitions. The index is at 633 nm, from ε∞ in a finite field, with that spectrum's dispersion.", "check_against_measurements": {"summary": "Against measurements on dense films and bulk glasses of oxides and oxynitrides, this method's mean error, and its root-mean-square error in a change, were: density 1% low and 5% (45 cases); Young's modulus 18% low and 21% (29 cases); index 1% high and 3% (34 cases); dielectric constant κ 3% low and 37% (76 cases); Tauc gap 13% low and 23% (31 cases, and 1 with no value). Over amorphous materials of all sorts, they were 1% high and 2% for 50 bond lengths, and 1% high and 13% for 53 coordination numbers. No formation energy or thermal conductivity was compared.", "properties": {"density": {"bar": "met", "least_change_taken_as_resolved": "12%"}, "Young's modulus": {"bar": "missed, with an error in a change of 21% (23% among films), against a bar of 11% and 64% for predicting no change", "least_change_taken_as_resolved": "26%"}, "refractive index": {"bar": "missed, with an error in a change of 4.1% among films, against a bar of 3.5% and 19% for predicting no change", "least_change_taken_as_resolved": "7%"}, "dielectric constant κ": {"bar": "missed, with an error in a change of 37% (45% among films), against a bar of 15% and 90% for predicting no change", "least_change_taken_as_resolved": "57%"}, "Tauc gap": {"bar": "missed, with an error in a change of 23%, against a bar of 9% and 39% for predicting no change", "least_change_taken_as_resolved": "26%"}, "mean bond length": {"bar": "missed, with an error in a change of 2.7% among films, against a bar of 2% and 22% for predicting no change", "least_change_taken_as_resolved": "4%"}, "mean coordination number": {"bar": "missed, with an error in a change of 13% (15% among films), against a bar of 10% and 69% for predicting no change", "least_change_taken_as_resolved": "17%"}}}, "atoms_in_the_cell": {"Ge": 3, "Hf": 24, "O": 69, "Ta": 6}, "density_g_per_cm3": 8.312, "youngs_modulus_gpa": 115.33, "mean_coordination": 6.0, "mean_bond_length_angstrom": 2.049, "formation_energy_ev_per_atom": -3.397, "static_dielectric_constant": 17.54, "refractive_index": 2.032, "tauc_gap_ev": 5.18, "bulk_modulus_gpa": 117.698, "shear_modulus_gpa": 43.14, "electronic_dielectric_constant": 4.005, "hse06_gap_between_levels_at_gamma_ev": 5.173, "failures": [], "structure_from_the_learned_potential": {"cubic_cell_side_angstrom": 11.041, "positions_angstrom": {"Ge": [[10.022, 10.953, 7.89], [9.626, 4.193, 1.414], [2.328, 6.583, 3.644]], "Hf": [[8.303, 8.047, 4.439], [7.344, 10.313, 10.349], [0.632, 9.502, 3.1], [5.043, 3.458, 4.007], [1.747, 7.928, 0.335], [11.001, 2.698, 7.038], [7.985, 1.451, 5.511], [3.382, 4.939, 9.327], [6.476, 8.4, 1.887], [3.851, 10.445, 1.203], [4.833, 8.13, 9.941], [7.52, 4.543, 6.571], [8.691, 10.849, 2.345], [2.614, 0.951, 5.638], [10.731, 5.145, 9.562], [10.405, 7.566, 6.74], [9.468, 7.221, 0.942], [5.439, 9.881, 7.051], [5.639, 0.027, 3.841], [10.485, 4.767, 4.433], [4.589, 5.269, 1.528], [6.861, 2.321, 0.824], [9.513, 2.045, 9.97], [2.384, 4.351, 5.978]], "O": [[8.131, 3.412, 1.782], [3.535, 2.795, 5.2], [7.667, 5.16, 8.398], [10.957, 1.161, 8.758], [3.095, 6.746, 10.191], [3.387, 4.031, 2.881], [9.734, 9.317, 3.627], [2.824, 6.613, 1.964], [8.122, 7.268, 2.431], [8.995, 3.613, 5.54], [8.974, 5.329, 10.994], [6.375, 1.987, 4.384], [4.83, 3.385, 8.979], [9.756, 0.998, 6.521], [3.989, 1.031, 2.88], [6.338, 9.323, 8.83], [8.605, 0.065, 8.905], [0.46, 2.552, 4.967], [3.417, 4.02, 0.291], [2.008, 10.807, 7.111], [3.343, 5.209, 7.372], [8.635, 0.899, 0.407], [5.387, 7.954, 6.319], [7.143, 2.517, 7.139], [9.177, 1.178, 3.87], [5.105, 0.703, 7.857], [1.288, 0.21, 4.242], [6.768, 0.696, 2.094], [3.373, 9.13, 10.826], [5.288, 3.002, 1.901], [5.595, 5.295, 3.294], [1.385, 5.187, 4.182], [5.667, 4.538, 5.749], [1.419, 7.715, 6.956], [3.542, 1.163, 0.268], [5.298, 7.092, 0.899], [10.814, 9.483, 7.59], [3.813, 8.976, 8.212], [0.231, 6.546, 10.899], [1.925, 2.506, 7.026], [10.058, 6.461, 8.253], [5.428, 6.281, 9.276], [0.361, 4.633, 6.405], [8.285, 9.382, 0.924], [11.04, 8.363, 1.489], [10.401, 3.364, 2.878], [3.568, 6.155, 4.858], [6.127, 7.707, 3.839], [4.248, 10.801, 5.423], [10.089, 5.66, 2.297], [1.158, 8.927, 9.697], [10.731, 0.168, 2.122], [10.512, 3.345, 0.096], [6.19, 4.612, 0.263], [1.524, 2.134, 2.121], [5.715, 9.555, 0.288], [8.774, 8.602, 6.258], [1.477, 4.489, 9.221], [7.325, 9.775, 3.493], [9.87, 3.501, 8.509], [9.961, 6.648, 4.931], [6.151, 0.917, 10.313], [7.457, 6.267, 5.507], [1.516, 8.033, 4.098], [6.859, 10.857, 5.82], [4.889, 9.575, 2.693], [7.628, 2.798, 9.871], [7.68, 7.433, 10.621], [2.133, 9.637, 1.761]], "Ta": [[7.079, 5.721, 10.076], [1.903, 9.147, 8.014], [0.125, 1.639, 3.305], [5.514, 6.532, 5.115], [6.023, 2.067, 8.703], [3.285, 2.502, 1.563]]}}, "structure_relaxed_by_dft": {"cubic_cell_side_angstrom": 11.016, "positions_angstrom": {"Ge": [[10.003, 10.924, 7.859], [9.592, 4.199, 1.42], [2.325, 6.56, 3.637]], "Hf": [[8.289, 8.036, 4.438], [7.343, 10.284, 10.333], [0.645, 9.485, 3.105], [5.04, 3.449, 3.996], [1.746, 7.918, 0.338], [10.989, 2.697, 7.03], [7.974, 1.465, 5.491], [3.36, 4.926, 9.303], [6.461, 8.373, 1.885], [3.856, 10.425, 1.19], [4.833, 8.115, 9.908], [7.52, 4.527, 6.566], [8.679, 10.824, 2.338], [2.621, 0.954, 5.63], [10.687, 5.125, 9.552], [10.384, 7.534, 6.731], [9.446, 7.24, 0.937], [5.437, 9.853, 7.029], [5.634, 0.012, 3.839], [10.452, 4.757, 4.41], [4.575, 5.252, 1.524], [6.833, 2.317, 0.82], [9.494, 2.034, 9.941], [2.375, 4.341, 5.951]], "O": [[8.102, 3.398, 1.79], [3.534, 2.784, 5.178], [7.631, 5.143, 8.393], [10.941, 1.152, 8.739], [3.072, 6.732, 10.164], [3.382, 4.032, 2.878], [9.721, 9.308, 3.638], [2.816, 6.606, 1.953], [8.114, 7.263, 2.437], [8.971, 3.592, 5.511], [8.927, 5.335, 10.991], [6.367, 1.97, 4.354], [4.815, 3.378, 8.971], [9.746, 0.997, 6.489], [3.968, 1.028, 2.871], [6.322, 9.316, 8.81], [8.572, 0.083, 8.866], [0.465, 2.561, 4.959], [3.405, 4.02, 0.283], [1.983, 10.781, 7.08], [3.347, 5.186, 7.35], [8.607, 0.893, 0.407], [5.38, 7.937, 6.3], [7.133, 2.507, 7.119], [9.159, 1.183, 3.849], [5.078, 0.703, 7.833], [1.287, 0.213, 4.233], [6.741, 0.675, 2.073], [3.377, 9.1, 10.803], [5.264, 2.992, 1.899], [5.599, 5.285, 3.283], [1.374, 5.165, 4.163], [5.674, 4.509, 5.736], [1.42, 7.67, 6.962], [3.534, 1.163, 0.246], [5.293, 7.066, 0.888], [10.79, 9.446, 7.571], [3.807, 8.961, 8.193], [0.208, 6.556, 10.86], [1.937, 2.499, 7.01], [9.996, 6.435, 8.24], [5.394, 6.258, 9.264], [0.354, 4.63, 6.396], [8.309, 9.345, 0.923], [0.015, 8.337, 1.514], [10.377, 3.357, 2.864], [3.565, 6.105, 4.848], [6.113, 7.692, 3.829], [4.242, 10.769, 5.413], [10.068, 5.665, 2.304], [1.149, 8.945, 9.694], [10.713, 0.161, 2.102], [10.472, 3.362, 0.084], [6.172, 4.579, 0.275], [1.504, 2.14, 2.099], [5.718, 9.538, 0.294], [8.745, 8.585, 6.264], [1.454, 4.464, 9.183], [7.312, 9.751, 3.486], [9.822, 3.49, 8.485], [9.94, 6.642, 4.918], [6.136, 0.909, 10.292], [7.449, 6.25, 5.507], [1.525, 8.015, 4.11], [6.848, 10.835, 5.797], [4.877, 9.545, 2.686], [7.608, 2.793, 9.851], [7.641, 7.447, 10.581], [2.141, 9.619, 1.762]], "Ta": [[7.053, 5.71, 10.07], [1.895, 9.126, 8.002], [0.122, 1.628, 3.303], [5.513, 6.501, 5.1], [6.008, 2.059, 8.681], [3.27, 2.489, 1.553]]}}, "run_times": ["melt and quench on the learned potential PET-MAD-S 1.6 (with VASP's single points, to correct its pressure), 6 runs (99 to 102 atoms): 7,184 to 9,713 s each on 4 vCPUs (AMD EPYC).", "r²SCAN+rVV10 relaxation in VASP, 6 runs (99 to 102 atoms): 444 to 2,945 s each on 16 vCPUs (AMD EPYC, Intel Xeon).", "r²SCAN response to a field in VASP, 4 runs (99 to 102 atoms): 1,216 to 2,168 s each on 16 vCPUs (AMD EPYC).", "r²SCAN+rVV10 force constants in VASP, 4 runs (99 to 102 atoms): 700 to 3,283 s each on 16 vCPUs (AMD EPYC).", "r²SCAN+rVV10 elastic constants in VASP, 6 runs (99 to 102 atoms): 1,447 to 2,281 s each on 16 vCPUs (AMD EPYC).", "HSE06 levels in VASP, 4 runs (99 to 102 atoms): 168 to 355 s each on 16 vCPUs (AMD EPYC, Intel Xeon).", "r²SCAN optical spectrum in VASP, 4 runs (99 to 102 atoms): 541 to 974 s each on 16 vCPUs (AMD EPYC)."]}